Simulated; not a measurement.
{"formula": "InGa2Sn", "space_group": "Pmmn", "property": "plasma frequency and Fermi velocity", "method": {"name": "r²SCAN", "program": "The DFT code and BoltzTraP2 26.3.1", "known_error": "In our tests on 28 metals, its plasma frequencies missed the measured ones by 13% in the median and were mostly too high, most of all in the magnets Fe and FeSn, at 1.7 and 2.6 times the measured."}, "notes": ["BoltzTraP2 interpolated the bands from 1287 irreducible k-points. The sums over the Fermi surface are at 300 K, without spin–orbit coupling. The plasma frequency is Drude's, unscreened. All electrons are taken to have one mean free path λ, which isn't calculated. Correlations that make electrons heavier are left out.", "The remaining notes are on the crystal's structure and ground state.", "r²SCAN puts grey tin, the reference for Sn, about 0.1 eV per atom too far below white tin, the metal (against the real difference in Mehl et al., arXiv:2010.07168). So a metal's formation energy can be about 0.1 eV too high for each Sn atom, as our fit to measured intermetallics also finds, with a wide scatter. That changes its energy above the hull only where elemental Sn is a competing phase."], "caution": "The crystal's structure or ground state is in some doubt; see the notes after the results.", "structure": {"origin_choice": 2, "cell": {"a": 3.707, "b": 5.571, "c": 8.883}, "sites": [["In", "2a", 0.25, 0.25, -0.059], ["Ga", "2a", 0.25, 0.25, 0.4093], ["Ga", "2b", 0.25, 0.75, 0.8068], ["Sn", "2b", 0.25, 0.75, 0.3417]], "relaxed_in": "r²SCAN", "starting_structure": "a calculated one from the Alexandria database"}, "values": {"plasma_frequency_eV": 8.65, "rms_fermi_velocity_1e5_m_per_s": 12.4, "resistivity_times_mean_free_path_1e-16_ohm_m2": 8.63, "lowest_plasma_frequency_eV": 7.66, "highest_plasma_frequency_eV": 9.82, "resistivity_times_mean_free_path_along_best_axis_1e-16_ohm_m2": 6.77, "resistivity_times_mean_free_path_along_worst_axis_1e-16_ohm_m2": 11.1}, "ground_state": {"method": "r²SCAN", "program": "dft", "energy_above_hull_meV_per_atom": 116, "magnetic_order": "none"}, "notes_on_the_results": {"notes": ["The plasma frequency is 9.82 eV along a, 8.31 along b and 7.66 along c, with a root mean square of 8.65. On their own k-mesh, these sums have 0.43 states per eV and atom at the Fermi level.", "The resistivity times λ is 6.77 × 10⁻¹⁶ Ω m² along a, 9.14 along b and 11.1 along c, with a harmonic mean of 8.63.", "The remaining notes are on the crystal's structure and ground state.", "The crystal's relaxation moved far from the starting structure."]}, "run_times": {"this_property": ["r²SCAN single point with band energies (8 atoms, 240 k-points, bands at 84 k-points): 25 s on 4 vCPUs (Intel Xeon).", "r²SCAN single point with band energies, 6 runs (8 atoms, 240 k-points): from 6 s (bands at 210 k-points) to 18 s (bands at 1,287 k-points) on 16 vCPUs (AMD EPYC), summing to 60 s.", "BoltzTraP2, band interpolation and Boltzmann transport, 4 runs (8 atoms, 10 bands): from 12 s (210 irreducible k-points) to 23 s (1,287 irreducible k-points) on 4 vCPUs (AMD EPYC), summing to 68 s.", "Together these used 22 vCPU-minutes."]}}